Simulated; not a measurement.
{"formula": "MgAl2O4", "space_group": "Pnma", "property": "point defect", "of": {"defect": "interstitial H"}, "method": {"name": "r²SCAN supercell at one k-point, searched from several starting structures in PBEsol, corrected for its size, and set against HSE06's band edges", "program": "VASP 6.6.1, with our DFT code for the band edges and the permittivity, and pydefect 0.10.1 for the correction", "known_error": "Hydrogen's levels were 0.07 eV from measured ones on average in eight semiconductors, though in wide gaps it came out deep where a shallow state is also seen; formation energies were 0.5 eV off for Schottky and Frenkel pairs, nearly all in halides, and a like calculation of neutral oxygen vacancies was 0.8 eV off."}, "notes": ["Charges from +1 to −1 were calculated, in a supercell of 112 atoms whose images lie 10.3 Å apart. There, at one mean-value k-point, away from Γ, VASP relaxed eleven defect structures with PBEsol, and then, with r²SCAN, the best at each charge that the defect held. A relaxation stops, often at its first step in the second functional, once it is predicted to gain under 4 meV more in the first or 8 meV in the second, and that gain is counted. One that runs out of steps may have up to 50 meV left. The size correction (after Kumagai and Oba) uses a static permittivity of 12 to 20 by axis.", "Only its likeliest places were calculated, so a lower one may have been missed. Only the nearest neighbours are listed, so longer bonds may be left out. HSE06 often makes so wide a gap too narrow, by a few tenths of an eV or, in the widest, by over 2 eV, so levels may lie further from one edge or both than is given, and one just inside the true gap may be missed. The edges' error also passes into the formation energies of charged states, and of those with a shallow or localised carrier.", "The remaining notes are on the crystal's structure and ground state.", "The measured crystal that matches it was made under high pressure, and may be only metastable at normal pressure.", "A real form can lie above another if it is made at high pressure or temperature. DFT can also misrank two forms, as r²SCAN puts rutile above anatase, and hcp Co above bcc.", "The gap in r²SCAN is typically 20 to 30% too narrow, by our tests."], "structure": {"cell": {"a": 8.661, "b": 2.784, "c": 9.932}, "sites": [["Mg", "4c", 0.2451, 0.25, 0.1524], ["Al", "4c", 0.0585, 0.25, 0.3834], ["Al", "4c", 0.0868, 0.25, 0.8967], ["O", "4c", 0.0883, 0.25, 0.5706], ["O", "4c", 0.2992, 0.25, 0.8315], ["O", "4c", 0.3799, 0.25, 0.5292], ["O", "4c", 0.4638, 0.25, 0.2838]], "relaxed_in": "r²SCAN", "starting_structure": "a measured one from the Crystallography Open Database"}, "values": {"host_band_gap_eV": 7.13, "stable_charges": [1, -1], "transition_levels": [{"charges": "+1/-1", "above_valence_band_eV": 4.72, "below_conduction_band_eV": 2.41}], "formation_energy_with_fermi_level_at_valence_band_top_eV": {"+1": -0.92, "0": 4.42, "-1": 8.53}, "formation_energy_with_fermi_level_in_mid_gap_eV": 2.65, "growth_for_these_energies": {"favours_the_defect": "most", "chemical_potentials_from_elements_at_0_K_eV": {"H": -0.71}, "in_equilibrium_with": ["H₂ gas at 1000 K and 1 bar"]}}, "ground_state": {"method": "r²SCAN", "program": "our DFT code", "energy_above_hull_meV_per_atom": 90, "magnetic_order": "none"}, "notes_on_the_results": {"notes": ["Aligned by the mean electrostatic potential, HSE06's valence-band top lies 0.88 eV below r²SCAN's, and its conduction-band bottom 0.03 eV above r²SCAN's, whose gap is 6.23 eV with the supercell's settings. Unless it is said below, a deep level stays put while those edges move, so its depth changes by that edge's shift.", "The level (+1/−1) takes more than one electron at once (negative U), and there the charge 0 lies 0.62 eV higher.", "At a charge of +1, it has 1 O at 1.00 Å. At a charge of −1, it has 2 Mg at 1.67 Å and 1 O at 1.92 Å, and one O atom has moved 0.8 Å away from it.", "H₂ is taken as no richer than at 1000 K and 1 bar, and all else is at 0 K. Steam and hydrogen's other gaseous compounds are counted only as solids at 0 K, so in a crystal that hydrogen reduces easily the true formation energy is higher. With the Fermi level less than 0.92 eV above the valence-band top its energy is below zero, so it would form until it had pushed the Fermi level back.", "The remaining notes are on the crystal's structure and ground state.", "The crystal lies 90 meV per atom above another structure of this formula, a measured one (COD 9005807) in space group Fd-3m."]}, "run_times": {"this_property": ["Our DFT code, r²SCAN single point (28 atoms, 40 k-points): 9 s on 4 vCPUs (AMD EPYC).", "Our DFT code, HSE06 single point (28 atoms, 24 k-points): 32 s on 16 vCPUs (AMD EPYC).", "Our DFT code, r²SCAN single point with band energies (28 atoms, 108 k-points, bands at 4 k-points): 39 s on 4 vCPUs (Intel Xeon).", "Our DFT code, r²SCAN DFPT Γ-point phonons, permittivity and Born charges with their ground state (28 atoms, 40 k-points, further k-points of its own for the field's response): 45 s on 16 vCPUs (AMD EPYC).", "pydefect, finite-size charge corrections, 11 runs: 2 to 3 s each on 4 vCPUs (Intel Xeon), summing to 23 s.", "Its runs, timed or not, include those on the perfect crystal, and any on an element, but not those behind its hull of competing phases."]}}